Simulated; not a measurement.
{"formula": "Sr3Cu2Fe2O5S2", "space_group": "I4/mmm", "property": "altermagnetism and spin splitting", "method": {"name": "r²SCAN", "program": "dft", "known_error": "Its classing of a given order agreed with a second analysis for all 137 antiferromagnets in our tests, so it is as sure as the calculated order and structure."}, "notes": ["The remaining notes are on the crystal's structure and ground state.", "r²SCAN can choose the wrong magnetic order, or give one to a crystal that really has none."], "caution": "The crystal's structure or ground state is in some doubt; see the notes after the results.", "structure": {"cell": {"a": 3.901, "c": 26.477}, "sites": [["Sr", "2a", 0, 0, 0], ["Sr", "4e", 0, 0, 0.1414], ["Cu", "4d", 0, 0.5, 0.25], ["Fe", "4e", 0, 0, 0.4291], ["O", "2b", 0, 0, 0.5], ["O", "8g", 0, 0.5, 0.0811], ["S", "4e", 0, 0, 0.3028]], "relaxed_in": "r²SCAN", "starting_structure": "a calculated one from the Materials Project"}, "values": {"is_altermagnet": false, "largest_spin_moment_within_a_sphere_μB": 3.58}, "ground_state": {"method": "r²SCAN", "program": "dft", "energy_above_hull_meV_per_atom": 0, "magnetic_order": "antiferromagnetic"}, "notes_on_the_results": {"notes": ["In the calculated order, spins are opposed in all of the Fe–Fe pairs at 3.75 Å and in all at 3.90 Å. The real crystal's pattern can be another.", "It isn't an altermagnet, since a translation takes one spin's atoms to the other's, which makes the two spins' bands the same at every k-point. None of the orders that were searched is one.", "The remaining notes are on the crystal's structure and ground state.", "Without a U, the gap in r²SCAN of a compound with moments on an open d shell can be several times too narrow."]}}